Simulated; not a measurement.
{"material": "amorphous SiO₂/largely crystalline HfO₂ with an oxide layer of Ga, at 3.6×10¹⁴ cations/cm²", "family": "thinner and thicker dipole layers between amorphous silica and largely crystalline hafnia", "design": {"dopant": "Ga", "codopant": null, "share": 50, "cations": 4}, "added_cations_1e14_per_cm2": {"Ga": 3.63}, "method": "Learned potentials made this structure. NEP89 quenched the two films, and PET-MAD relaxed them, and then, with every mass set to 25 u, melted the middle of the stack at 5000 K, held it at 3200 K for 4.5 ps, cooled it to 1400 K in 9 ps and then to 100 K, and relaxed it. r²SCAN at 500 eV (PAW, Γ point, dipole correction) then relaxed it for up to 12 steps, towards 0.12 eV/Å. Atoms tagged 0 stayed where the potentials put them, and those tagged 2 moved as one body. The undoped stacks' and crystalline oxides' values were calculated beforehand in the DFT code, with the same PAW files. A threshold shift is the vacuum step of a blank, which is the same stack with a layer of HfO₂, less this stack's. The blank's layer has as many cations as this one. What HSE06 adds to the blank is taken from a blank with eight. No cell was tested for whether bonds still join the silica to the hafnia.", "check_against_measurements": "At this dose the method failed its check. With La, Al and Y, mean shifts from the blank were 0.165 V off, where predicting no shift gives 0.166, though the three came out in the measured order. From the stack with no layer, which wasn't the check's zero, they were 0.05 V off. The measured values were interpolated or scaled from other doses, and the other elements and quantities are unchecked at this one. No measured shift was compared for Ga.", "limits": "There is no silicon channel, gate metal or fixed charge, and the layer was put at the interface by hand. The potentials have no explicit long-range electrostatics. PET-MAD's energies favour large dipoles more than r²SCAN's do, so it probably exaggerates differences between layers. The slab's free faces can set its gap. The melt's height is fixed by an assumed volume for each oxide, which the added thickness mostly repeats.", "note": "This is one small glass. Its step scatters from glass to glass by 0.6 to 1.2 V, depending on the layer, so only the mean of many is a prediction. A state's shares are as the DFT code divides it among the atoms, and another division would give other shares.", "zero_of_the_shifts": "The blank only adds HfO₂ to HfO₂, which should shift nothing, yet its vacuum step lies 0.21 ± 0.05 V from that of the stack with no layer, for an unknown cause. So the zero of these shifts is unsure by about that much, and those from the blank were mostly more negative than the measured ones.", "threshold_shift_of_all_cells_V": {"mean": 0.1, "standard_error": 0.074, "cells": 126, "mean_from_the_stack_with_no_layer": 0.311}, "r2SCAN": {"vacuum_step_hafnia_less_silica_eV": -2.97, "slab_gap_eV": 1.552, "highest_filled_state_shares": {"Si": 0.06, "O": 0.94, "Hf": 0.0, "Ga": 0.0}, "lowest_empty_state_shares": {"Si": 0.0, "O": 0.4, "Hf": 0.59, "Ga": 0.0}, "threshold_shift_V": 1.149, "largest_force_left_eV_per_angstrom": 0.097, "dopants": {"Ga": {"effective_coordination_number": 4.16, "oxygen_bond_angstrom": 1.871, "share_of_its_oxygens_on_Si": 0.38, "share_of_its_oxygens_on_Hf": 0.75}}, "Si_O_Si_bridges": 42, "oxygens_on_one_Si": 12, "O_O_bonds": 0}, "structure_from_the_learned_potentials": {"cell_angstrom": [10.5, 10.5, 27.0], "elements": "Si Si Si O O O O O Si O O O O O O O O O Si O Si O O O Si O O O O O Si O Si O O Si Si O Si Si Si O O O Si O O O Si O O Si O Si Si O O O O O O O O Si O O O Si Si O Si Si Hf O O Hf Hf O Hf O O O O O O Hf O Hf O Hf Hf O O Hf Hf O O O O Hf O O Hf O O O O Hf Hf Hf O Hf O O O O O Hf O O O O O Hf O Hf Hf O Hf O O O Hf O Hf O O O O O Hf O O O O Ga O O Ga Ga O O O Ga", "tags": "1010001100100101101101001010101101011000111101100110110100011001010110001221222122211212222212121222111211211122111121211121212211112222212111211111111111", "positions_angstrom": [[5.305, 8.074, 11.302], [5.356, 6.507, 5.654], [5.467, 1.76, 8.996], [4.18, 5.397, 5.492], [1.628, 4.806, 5.421], [1.114, 8.47, 7.588], [4.717, 2.82, 9.951], [3.289, 3.039, 14.573], [8.049, 5.33, 5.865], [6.78, 2.412, 8.318], [9.905, 1.175, 18.305], [6.089, 2.103, 5.801], [2.906, 4.525, 7.717], [3.194, 3.152, 12.023], [0.042, 10.028, 5.789], [8.462, 3.034, 11.142], [4.182, 5.333, 13.461], [6.75, 5.894, 5.06], [2.561, 5.704, 8.877], [4.904, 0.607, 12.656], [1.043, 8.726, 5.995], [5.309, 7.957, 9.687], [2.514, 9.02, 5.436], [9.442, 9.755, 8.121], [0.628, 2.035, 9.181], [4.476, 9.098, 7.34], [3.999, 8.518, 12.155], [7.927, 3.803, 6.374], [2.493, 0.342, 11.098], [8.487, 1.21, 6.57], [9.428, 4.072, 10.369], [2.116, 2.597, 9.583], [0.017, 8.71, 8.745], [10.43, 4.58, 11.529], [3.513, 2.834, 5.78], [0.974, 10.326, 11.075], [8.344, 2.23, 12.535], [0.571, 7.324, 5.335], [4.574, 1.642, 6.153], [4.758, 7.742, 8.174], [3.29, 3.434, 10.297], [0.134, 1.049, 10.395], [5.862, 0.605, 10.062], [6.437, 9.18, 11.689], [0.358, 5.767, 5.774], [10.162, 3.286, 9.188], [0.797, 9.079, 10.097], [5.62, 6.753, 7.236], [9.351, 6.058, 8.3], [1.136, 5.91, 9.491], [8.673, 5.187, 9.506], [4.083, 9.208, 5.759], [3.382, 5.016, 10.175], [0.346, 5.463, 12.787], [9.804, 0.37, 6.993], [9.555, 7.474, 9.024], [4.896, 7.964, 5.034], [0.142, 5.61, 7.395], [4.504, 1.344, 7.758], [7.504, 0.902, 12.213], [1.647, 4.774, 13.471], [0.369, 1.413, 7.697], [4.37, 0.25, 5.335], [3.102, 4.154, 13.426], [9.456, 5.36, 5.039], [0.65, 6.991, 12.459], [3.315, 7.041, 8.34], [5.364, 6.433, 13.553], [6.17, 0.26, 11.614], [8.207, 6.273, 7.186], [3.06, 4.377, 6.093], [7.349, 2.369, 6.782], [9.754, 7.59, 16.607], [9.888, 5.201, 21.91], [6.391, 8.008, 21.965], [8.307, 10.376, 17.622], [1.141, 9.159, 21.534], [9.89, 10.45, 21.911], [8.139, 3.908, 21.538], [0.648, 3.64, 16.195], [1.14, 7.689, 20.143], [1.138, 5.164, 19.952], [2.888, 5.201, 21.905], [10.354, 8.908, 14.973], [9.677, 5.402, 13.912], [2.89, 1.325, 20.435], [8.238, 6.105, 16.328], [8.142, 9.158, 21.538], [6.387, 2.758, 21.966], [6.389, 1.322, 20.44], [1.139, 3.909, 21.533], [8.137, 2.437, 20.152], [4.531, 5.943, 16.317], [2.89, 6.575, 20.435], [7.982, 4.745, 17.936], [4.648, 10.414, 19.953], [2.882, 3.737, 17.49], [2.891, 8.011, 21.961], [4.645, 5.165, 19.954], [4.64, 3.908, 21.536], [6.431, 0.527, 18.04], [1.268, 1.108, 16.119], [6.314, 7.187, 16.356], [8.14, 7.688, 20.149], [4.901, 8.331, 17.238], [5.196, 7.806, 14.5], [8.139, 5.161, 19.955], [3.018, 7.379, 16.55], [8.108, 4.59, 14.666], [1.216, 10.484, 17.878], [4.642, 7.689, 20.147], [9.887, 1.322, 20.438], [2.831, 6.239, 18.3], [9.822, 3.857, 18.293], [9.138, 0.811, 15.96], [6.426, 6.291, 18.228], [8.139, 10.412, 19.956], [3.996, 9.534, 13.99], [6.389, 5.199, 21.912], [10.082, 9.154, 17.788], [6.242, 3.727, 17.936], [8.296, 3.468, 16.28], [1.138, 10.414, 19.951], [0.122, 0.444, 14.461], [9.893, 8.01, 21.961], [4.562, 10.287, 17.628], [4.643, 9.159, 21.536], [1.137, 2.438, 20.144], [0.994, 5.01, 17.812], [7.796, 8.644, 16.651], [4.538, 10.485, 15.68], [9.906, 6.402, 18.296], [6.391, 6.572, 20.439], [4.64, 2.439, 20.146], [9.889, 6.573, 20.437], [6.39, 10.449, 21.914], [2.891, 10.451, 21.904], [2.383, 0.415, 13.872], [2.888, 2.761, 21.959], [6.539, 5.834, 14.517], [4.586, 4.754, 17.933], [1.079, 6.563, 16.368], [9.89, 2.76, 21.963], [2.51, 9.063, 17.478], [5.844, 6.706, 12.043], [2.261, 2.731, 16.042], [7.474, 3.19, 13.499], [2.964, 1.004, 18.289], [3.173, 1.289, 12.453], [0.985, 8.289, 13.588], [0.433, 9.867, 12.588], [2.542, 8.23, 14.648], [9.72, 1.798, 13.335], [9.789, 2.507, 16.883]]}, "structure_after_r2SCAN": {"cell_angstrom": [10.5, 10.5, 27.0], "elements": "Si Si Si O O O O O Si O O O O O O O O O Si O Si O O O Si O O O O O Si O Si O O Si Si O Si Si Si O O O Si O O O Si O O Si O Si Si O O O O O O O O Si O O O Si Si O Si Si Hf O O Hf Hf O Hf O O O O O O Hf O Hf O Hf Hf O O Hf Hf O O O O Hf O O Hf O O O O Hf Hf Hf O Hf O O O O O Hf O O O O O Hf O Hf Hf O Hf O O O Hf O Hf O O O O O Hf O O O O Ga O O Ga Ga O O O Ga", "tags": "1010001100100101101101001010101101011000111101100110110100011001010110001221222122211212222212121222111211211122111121211121212211112222212111211111111111", "positions_angstrom": [[5.408, 8.041, 11.236], [5.356, 6.507, 5.654], [5.517, 1.678, 8.979], [4.18, 5.397, 5.492], [1.628, 4.806, 5.421], [1.114, 8.47, 7.588], [4.816, 2.657, 10.05], [3.421, 3.083, 14.491], [8.049, 5.33, 5.865], [6.78, 2.412, 8.318], [10.005, 1.119, 18.118], [6.089, 2.103, 5.801], [2.906, 4.525, 7.717], [3.248, 3.146, 11.936], [0.042, 10.028, 5.789], [8.58, 2.828, 10.886], [4.133, 5.39, 13.35], [6.75, 5.894, 5.06], [2.593, 5.686, 8.916], [5.035, 0.592, 12.543], [1.043, 8.726, 5.995], [5.39, 7.97, 9.64], [2.514, 9.02, 5.436], [9.442, 9.755, 8.121], [0.756, 2.063, 9.134], [4.476, 9.098, 7.34], [4.1, 8.493, 12.08], [7.927, 3.803, 6.374], [2.665, 0.249, 10.972], [8.487, 1.21, 6.57], [9.469, 4.055, 10.304], [2.281, 2.539, 9.492], [0.017, 8.71, 8.745], [10.118, 4.643, 11.666], [3.513, 2.834, 5.78], [1.123, 10.322, 10.971], [8.506, 2.179, 12.351], [0.571, 7.324, 5.335], [4.574, 1.642, 6.153], [4.758, 7.742, 8.174], [3.422, 3.419, 10.208], [0.298, 1.079, 10.366], [6.01, 0.486, 9.969], [6.555, 9.119, 11.677], [0.358, 5.767, 5.774], [10.408, 3.388, 9.21], [0.844, 9.064, 10.06], [5.62, 6.753, 7.236], [9.351, 6.058, 8.3], [1.235, 5.795, 9.653], [8.664, 5.127, 9.448], [4.083, 9.208, 5.759], [3.624, 4.979, 10.071], [0.408, 5.524, 12.73], [9.804, 0.37, 6.993], [9.58, 7.455, 9.059], [4.896, 7.964, 5.034], [0.142, 5.61, 7.395], [4.504, 1.344, 7.758], [7.621, 0.848, 12.185], [1.622, 4.633, 13.336], [0.369, 1.413, 7.697], [4.37, 0.25, 5.335], [3.128, 4.139, 13.315], [9.456, 5.36, 5.039], [0.939, 6.96, 12.311], [3.315, 7.041, 8.34], [5.395, 6.394, 13.437], [6.313, 0.2, 11.53], [8.207, 6.273, 7.186], [3.06, 4.377, 6.093], [7.349, 2.369, 6.782], [9.859, 7.53, 16.366], [9.987, 5.126, 21.712], [6.49, 7.933, 21.767], [8.408, 10.328, 17.4], [1.24, 9.084, 21.336], [9.989, 10.376, 21.713], [8.238, 3.834, 21.341], [0.776, 3.584, 16.032], [1.239, 7.614, 19.946], [1.237, 5.09, 19.754], [2.988, 5.126, 21.707], [10.491, 8.887, 14.819], [9.856, 5.726, 13.981], [2.989, 1.251, 20.237], [8.3, 6.098, 16.153], [8.241, 9.083, 21.34], [6.486, 2.684, 21.768], [6.488, 1.247, 20.242], [1.238, 3.834, 21.335], [8.236, 2.363, 19.954], [4.628, 5.913, 16.151], [2.99, 6.5, 20.237], [8.096, 4.71, 17.727], [4.747, 10.34, 19.755], [2.986, 3.689, 17.358], [2.99, 7.936, 21.763], [4.744, 5.091, 19.756], [4.739, 3.834, 21.338], [6.54, 0.494, 17.895], [1.391, 1.056, 15.964], [6.411, 7.166, 16.182], [8.239, 7.613, 19.951], [5.021, 8.301, 17.095], [5.278, 7.779, 14.38], [8.238, 5.087, 19.757], [3.135, 7.356, 16.392], [8.264, 4.673, 14.446], [1.303, 10.417, 17.688], [4.741, 7.615, 19.949], [9.986, 1.248, 20.24], [2.94, 6.185, 18.126], [9.916, 3.794, 18.104], [9.245, 0.801, 15.778], [6.516, 6.239, 18.054], [8.238, 10.338, 19.758], [4.11, 9.554, 13.855], [6.488, 5.124, 21.714], [10.173, 9.091, 17.574], [6.364, 3.685, 17.724], [8.445, 3.504, 16.026], [1.237, 10.34, 19.753], [0.277, 0.423, 14.275], [9.992, 7.936, 21.763], [4.664, 10.248, 17.469], [4.742, 9.084, 21.338], [1.236, 2.363, 19.946], [1.102, 4.959, 17.618], [7.895, 8.622, 16.426], [4.679, 10.48, 15.543], [9.989, 6.338, 18.087], [6.49, 6.498, 20.241], [4.739, 2.365, 19.948], [9.988, 6.499, 20.239], [6.489, 10.374, 21.716], [2.99, 10.377, 21.706], [2.515, 0.453, 13.724], [2.987, 2.686, 21.761], [6.584, 5.758, 14.365], [4.702, 4.706, 17.736], [1.21, 6.528, 16.211], [9.989, 2.686, 21.765], [2.636, 9.02, 17.355], [5.915, 6.649, 11.942], [2.391, 2.66, 15.914], [7.737, 3.27, 13.254], [3.05, 0.963, 18.11], [3.323, 1.283, 12.267], [1.132, 8.27, 13.444], [0.583, 9.845, 12.48], [2.655, 8.267, 14.547], [9.887, 1.766, 13.156], [9.881, 2.469, 16.674]]}, "run_times": ["melt and quench of 2 cells with the learned potential PET-MAD, 64 runs (154 atoms): 1,950 to 4,652 s each on 4 vCPUs (AMD EPYC, Intel Xeon).", "r²SCAN relaxation, 128 runs (154 atoms): 86 to 663 s each on 16 vCPUs (AMD EPYC, Intel Xeon).", "HSE06 single point, 4 runs (154 atoms): 330 to 685 s each on 16 vCPUs (AMD EPYC, Intel Xeon)."]}